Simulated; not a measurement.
{"formula": "Mg3Ag7In2", "space_group": "I4/mmm", "property": "optical response and colour of a metal", "method": {"name": "r²SCAN", "program": "dft", "known_error": "In our tests on 21 metals, its reflectance near 633 nm missed the measured one by 4 percentage points in the median, but by 19 to 28 in copper, TiN and AuAl₂, and in an earlier test by 38 in VN."}, "notes": ["The spectrum is that of independent particles, without local fields or spin–orbit coupling. The free electrons' damping isn't calculated, but taken as 0.1 eV. The transitions between bands are smeared by 0.1 eV, and their lifetimes, which would smooth peaks and dips, are left out.", "A reflectance is a flat surface's at normal incidence, and the colour is that of its mirror reflection in daylight. They and ε are means over polarisations. The film is free-standing and has that mean ε, and the sunlight is AM1.5G. The sphere is far smaller than the wavelength, and a value for a range is a mean over photon energy. The dip is the lowest clear local minimum from 390 to 750 nm, and its place is only rough.", "r²SCAN puts the filled d bands of Ag too high, so any transitions from them begin too low, in a true metal by some tenths of an eV.", "The lowest plasmon is taken as the first energy at which ε₁ rises through zero with an ε₂ under 2, or under 5 if that zero is sharp. The strongest peak of energy loss can lie far higher."], "structure": {"cell": {"a": 4.732, "c": 19.647}, "sites": [["Mg", "2a", 0, 0, 0], ["Mg", "4e", 0, 0, 0.3374], ["Ag", "2b", 0, 0, 0.5], ["Ag", "4d", 0, 0.5, 0.25], ["Ag", "8g", 0, 0.5, 0.0805], ["In", "4e", 0, 0, 0.1656]], "relaxed_in": "r²SCAN", "starting_structure": "a calculated one from the Alexandria database"}, "values": {"unscreened_plasma_energy_of_free_electrons_eV": 7.55, "least_unscreened_plasma_energy_over_polarisations_eV": 7.02, "polarisation_of_plasmon_and_onset": "across c", "lowest_plasmon_eV": 7.98, "interband_onset_eV": null, "reflectance_percent": {"450 nm": 71, "550 nm": 61, "633 nm": 52, "650 nm": 51}, "permittivity_at_633_nm": {"ε1": -1.8, "ε2": 16}, "dip_in_reflectance": {"wavelength_nm": 650, "reflectance_percent": 51}, "interband_ε2": {"0.5 eV": 62, "0.75 eV": 22, "1 eV": 13, "1.25 eV": 6.0, "1.5 eV": 4.6, "2 eV": 17, "3 eV": 9.2, "5 eV": 2.2}, "plasmonic_quality_−ε1/ε2_at_633_nm": 0.11, "colour_CIELAB": {"L*": 82, "a*": -2, "b*": -8, "C*": 9}, "sunlight_absorbed_by_an_opaque_piece_percent": 24, "daylight_through_a_10_nm_film_percent": 22, "width_of_hyperbolic_range_eV": 0.0, "absorption_of_a_small_sphere_in_water_um2_per_um3": {"400 to 700 nm": 15, "700 to 1350 nm": 4.0}, "mean_interband_ε2_from_800_to_2500_nm": 17}, "ground_state": {"method": "r²SCAN", "program": "dft", "energy_above_hull_meV_per_atom": 1, "magnetic_order": "none"}, "notes_on_the_results": {"notes": ["The free electrons' plasma energy is 7.55 eV (7.8 across c and 7.0 along c). The plasmon is given for light polarised across c, where the crystal conducts best. With the transitions between bands, the lowest plasmon lies at 7.98 eV, where that polarisation's ε₁ rises through zero and ε₂, with the free electrons' part, is 1.8. By axis, the lowest plasmons are: 7.98 eV across c and 7.55 eV along c.", "Up to 8 eV, the mean ε₂ of the transitions between bands has a local peak of 19 at 2.2 eV. For light polarised across c, the ε₂ of the transitions between bands is already over 1 at 0.3 eV, the lowest energy that is looked at, so no onset is given. A clear window, in which it stays under 1 just above the plasmon, is looked for only where the plasmon lies under 5 eV.", "At 633 nm, depending on the polarisation, it reflects 54% across c and 49% along c, a contrast of 5 points.", "Between 0.5 and 5 eV, a small sphere of it in water absorbs with its most prominent peak at 4.84 eV, where its cross-section for each volume is 213 μm² per μm³ and ε is −3.1 + 2.3i. The sphere's plasmon needs ε₁ near −3.5 and a small ε₂.", "From 7.56 eV to 7.97 eV, ε₁ is negative for one polarisation and positive for another. But to count as hyperbolic it has to be larger in size than ε₂ in both, and no such range is 0.05 eV wide. Within that stretch it comes nearest at 7.80 eV, where ε is −0.05 + 1.8i across c and 0.05 + 1.8i along c."]}, "run_times": {"this_property": ["r²SCAN single point with independent-particle optics (12 atoms, 243 k-points, 162 bands, k·p interpolation between the k-points): 86 s on 4 vCPUs (AMD EPYC)."]}}